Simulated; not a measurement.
{"formula": "HgNO3", "space_group": "P2_1", "property": "relaxed structure and formation energy", "method": {"name": "r²SCAN+rVV10", "program": "dft", "known_error": "On crystals of molecules or chains in our tests, it missed measured formation enthalpies by 0.07 eV per atom and volumes by 3% on average. Its competing phases and elements may have used any of our builds. Put on one zero, their energies agreed within 0.13 meV per atom in nine of ten, but about one magnetic run in fifty ended in another state."}, "notes": ["The values with spin–orbit coupling rest on a further run, with no atom moved. All the others leave it out.", "The hull is built from a list of measured and predicted phases of these elements, in the same method. Most of those were relaxed by a learned potential and then loosely by DFT, which in a few left the potential's cell as it was.", "The cohesive energy is relative to free atoms, and not to free molecules.", "A label such as Hg1 counts that element's sites, in the structure's order.", "The formation energy is relative to solid Hg, N₂ molecules and O₂ molecules.", "In a crystal of molecules, the gap in r²SCAN+rVV10 was typically 35 to 45% narrower than by G₀W₀ in our tests."], "structure": {"cell": {"a": 6.235, "b": 8.218, "c": 11.433, "beta": 93.64}, "sites": [["Hg", "2a", 0.1439, 0, 0.4077], ["Hg", "2a", 0.2314, 0.4955, 0.6911], ["Hg", "2a", 0.2984, 0.0412, 0.8246], ["Hg", "2a", 0.3258, 0.6533, 0.1399], ["N", "2a", 0.0104, 0.3713, 0.9449], ["N", "2a", 0.0498, 0.3795, 0.3254], ["N", "2a", 0.4108, 0.1255, 0.164], ["N", "2a", 0.4945, 0.1416, 0.5612], ["O", "2a", 0.0023, 0.7733, 0.1448], ["O", "2a", 0.033, 0.4677, 0.2314], ["O", "2a", 0.1161, 0.8514, 0.6231], ["O", "2a", 0.1385, 0.8647, 0.9886], ["O", "2a", 0.1649, 0.4629, 0.9563], ["O", "2a", 0.2277, 0.326, 0.3571], ["O", "2a", 0.232, 0.153, 0.1193], ["O", "2a", 0.3254, 0.6867, 0.4017], ["O", "2a", 0.3254, 0.1923, 0.6001], ["O", "2a", 0.4295, 0.7122, 0.8463], ["O", "2a", 0.4371, 0.9923, 0.2283], ["O", "2a", 0.4807, 0.0332, 0.479]], "relaxed_in": "r²SCAN+rVV10", "before_relaxation": {"source": "a measured one from the Crystallography Open Database", "space_group": "P2_1", "cell": {"a": 6.205, "b": 8.344, "c": 11.703, "beta": 93.56}, "sites": [["Hg", "2a", 0.1512, 0, 0.4097], ["Hg", "2a", 0.2214, 0.4887, 0.6864], ["Hg", "2a", 0.3048, 0.0304, 0.8235], ["Hg", "2a", 0.324, 0.6449, 0.1406], ["N", "2a", 0.0049, 0.3599, 0.9456], ["N", "2a", 0.0403, 0.3776, 0.3258], ["N", "2a", 0.4277, 0.1135, 0.1701], ["N", "2a", 0.4983, 0.1406, 0.5593], ["O", "2a", 0.0025, 0.7633, 0.1418], ["O", "2a", 0.0254, 0.4618, 0.2299], ["O", "2a", 0.1198, 0.8527, 0.6255], ["O", "2a", 0.1471, 0.8555, 0.9906], ["O", "2a", 0.1593, 0.4513, 0.9577], ["O", "2a", 0.2237, 0.3302, 0.3557], ["O", "2a", 0.2514, 0.1397, 0.1221], ["O", "2a", 0.3224, 0.6864, 0.4034], ["O", "2a", 0.3262, 0.1887, 0.5985], ["O", "2a", 0.4118, 0.6988, 0.8351], ["O", "2a", 0.4507, 0.9817, 0.2316], ["O", "2a", 0.4845, 0.0366, 0.477]]}}, "values": {"formation_energy_eV_per_atom": -0.377, "energy_above_hull_meV_per_atom": 25, "cohesive_energy_eV_per_atom": 3.19, "band_gap_eV": 3.2, "gap_is_direct": false, "least_direct_gap_eV": 3.24, "density_g_per_cm3": 5.97, "volume_Å3_per_atom": 14.61, "magnetic_order": "none", "formation_energy_with_spin_orbit_eV_per_atom": -0.37, "band_gap_with_spin_orbit_eV": 3.19, "least_direct_gap_with_spin_orbit_eV": 3.23, "dimensions_of_bonding": 0, "is_polar": true, "nearest_neighbours_Å": {"N–O": 1.22, "Hg–O": 2.21}, "neighbours": {"Hg1 and Hg3": "6 O (1 at 2.21 to 2.22 and 5 at 2.62 to 2.95 Å) and 1 Hg at 2.53 Å [more O from 3.32 Å]", "Hg2": "4 O (1 at 2.21, 2 at 2.75 and 1 at 2.78 Å) and 1 Hg at 2.53 Å [HgO₄, all to one side, with angles of 51 to 137°; 3 more O at 3.05 to 3.10 Å]", "Hg4": "4 O (1 at 2.25 and 3 at 2.65 to 2.76 Å) and 1 Hg at 2.53 Å [HgO₄, all to one side, with angles of 51 to 110°; 2 more O at 3.01 to 3.03 Å]", "N1, N2, N3 and N4": "3 O at 1.22 to 1.32 Å", "O1, O2, O11 and O12": "1 N at 1.29 to 1.32 Å and 2 Hg (1 at 2.21 to 2.25 and 1 at 2.65 to 2.83 Å)", "O3, O5, O6 and O8": "1 N at 1.22 to 1.24 Å and 1 Hg at 2.76 to 2.82 Å (N–O–Hg 103 to 133°)", "O4 and O10": "1 N at 1.24 Å and 2 Hg at 2.62 to 2.83 Å", "O7": "1 N at 1.22 Å", "O9": "1 N at 1.24 Å and 3 Hg (1 at 2.78, 1 at 2.87 and 1 at 2.88 Å)"}, "shortest_distances_of_other_pairs_Å": {"Hg–N": 2.88}, "lowest_mixture_of_other_formulas": [{"formula": "Hg3O2(NO3)2", "space_group": "Pbca", "share_of_atoms": 0.78, "formation_energy_eV_per_atom": -0.425, "structure_is_from": "the Materials Project"}, {"formula": "Hg(NO3)2", "space_group": "Pca2_1", "share_of_atoms": 0.18, "formation_energy_eV_per_atom": -0.38, "structure_is_by_analogy": true}, {"formula": "N2", "space_group": "P4_2/mnm", "share_of_atoms": 0.04, "formation_energy_eV_per_atom": -0.047, "structure_is_from": "the Materials Project"}], "energy_above_that_mixture_meV_per_atom": 25}, "measured": ["Measured at an unlisted temperature: a = 6.205 Å, b = 8.344 Å, c = 11.703 Å and β = 93.56° (Weil, Zeitschrift für anorganische und allgemeine Chemie 629, 1547, 2003; COD 1536372). The relaxed volume is 3.3% smaller. In the measured cell, the relaxed fractional coordinates put every atom within 0.18 Å of its measured place.", "Measured: volume 15.12 Å³/atom (diffraction)."], "notes_on_the_results": {"notes": ["DFT reaches this structure both by itself and after a learned potential has taken the relaxation's first steps. No distortion of lower symmetry was looked for, except any that an order of spins or orbitals brings, so the crystal may be unstable against one.", "Through its 4 to 6 O, each Hg shares edges with 1 to 2 Hg and 1 N, and corners with 1 to 3 Hg (Hg–O–Hg 92 to 134°) and 2 to 4 N. Through their 3 O, N1 and N2 each share an edge with 1 Hg, and corners with 3 Hg. Through its 3 O, N3 shares an edge with 1 Hg, and corners with 2 Hg. Through its 3 O, N4 shares an edge with 1 Hg, and corners with 4 Hg.", "The strongest bonds, judged by their lengths, form separate Hg₂N₂O₆ groups, and the shortest contact between those is Hg–O at 2.62 Å.", "Learned potentials relaxed some other structures of this formula and put them higher, and DFT didn't calculate them. The nearest is in space group P4_132, and is estimated to lie about 225 meV per atom higher.", "The relaxed crystal is itself among the listed phases, one from the Materials Project, and the Materials Project or the COD lists a sample in its space group.", "No moments survive from a start with parallel spins.", "The band gap is indirect, from a point near k = (0.37, 0.33, 0.1) to the zone-boundary point k = (0.5, 0, 0). At their nearest, the two edges' k-points lie 0.29 Å⁻¹ apart. The least direct gap lies at the zone-boundary point k = (0.5, 0, 0). Here k is in the reciprocal axes of the conventional cell."]}, "run_times": {"relaxation_and_ground_state": ["The learned potential PET-MAD, first guess at the structure, which DFT may not use (40 atoms): 31 s on 4 vCPUs (Intel Xeon).", "r²SCAN+rVV10 single point, 3 runs (40 atoms): from 33 s (12 k-points) to 68 s (16 k-points, spin-polarised) on 4 vCPUs, summing to 2.4 min.", "r²SCAN+rVV10 relaxation, 2 runs (40 atoms): 1.7 min (12 k-points, 10 steps) and 2.3 min (16 k-points, 11 steps) on 4 vCPUs (Intel Xeon).", "r²SCAN+rVV10 relaxation (40 atoms, 72 k-points, 2 steps): 4 s on one H100 GPU.", "r²SCAN+rVV10 single point with band energies, 3 runs (40 atoms, 16 k-points): from 44 s (bands at 35 k-points) to 95 s (bands at 91 k-points) on 16 vCPUs (Intel Xeon), summing to 3.4 min.", "r²SCAN+rVV10+SOC single point with band energies (40 atoms, 12 k-points, bands at 14 k-points): 63 s on 16 vCPUs (Intel Xeon).", "Together these used 99 vCPU-minutes and 4 s of an H100."]}}